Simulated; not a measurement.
{"formula": "KY3F10", "space_group": "Fm-3m", "property": "dielectric response", "method": {"name": "r²SCAN perturbation theory, at 0 K", "program": "dft", "known_error": "In our tests against measurements, in r²SCAN, electronic permittivities of main-group and closed-shell compounds were typically 4% too high (65 crystals), and static ones under 20 were 4% off (85, mostly measured at room temperature)."}, "notes": ["The indices and the reflectance, at normal incidence, hold well below the gap and above the vibrations, and the polarisability is by Clausius and Mossotti's relation.", "Tensors have x along a and y in the plane of a and b, and a Born tensor is that of the atom at its site's listed position, with a row for each direction of the field. An element's sites are numbered in the structure's order.", "The listed frequencies are harmonic, at Γ and transverse, with each degenerate set given once. Stability away from Γ wasn't calculated.", "The remaining notes are on the crystal's structure and ground state.", "The gap of a halide in r²SCAN is typically 25 to 35% too narrow, by our tests."], "values": {"static_permittivity": 9.41, "electronic_permittivity": 2.34, "ionic_permittivity": 7.07, "refractive_index": 1.53, "principal_refractive_indices": [1.529, 1.529, 1.529], "birefringence": 0.0, "reflectance_below_the_gap": 0.044, "electronic_polarisability_Å3_per_formula_unit": 14.1, "static_permittivity_tensor": [[9.41, 0, 0], [0, 9.41, 0], [0, 0, 9.41]], "electronic_permittivity_tensor": [[2.34, 0, 0], [0, 2.34, 0], [0, 0, 2.34]], "born_charges_e": [{"site": "K", "mean": 1.22}, {"site": "Y", "mean": 3.7, "tensor": [[3.79, 0, 0], [0, 3.65, 0], [0, 0, 3.65]]}, {"site": "F1", "mean": -1.25, "tensor": [[-1.25, 0.17, 0.17], [0.17, -1.25, 0.17], [0.17, 0.17, -1.25]]}, {"site": "F2", "mean": -1.22, "tensor": [[-0.77, 0, 0], [0, -1.44, 0.62], [0, 0.62, -1.44]]}], "infrared_active_frequencies_cm-1": [90, 172, 236, 253, 296, 345, 494], "permittivity_that_each_adds": [2.27, 1.73, 1.19, 0.0, 0.98, 0.62, 0.28], "other_optical_frequencies_cm-1": [68, 87, 113, 138, 141, 151, 163, 166, 182, 204, 228, 253, 258, 273, 274, 308, 314, 324, 346, 348, 361, 364, 374, 401, 406, 500], "highest_polar_longitudinal_frequency_cm-1": 556}, "measured": ["Measured: refractive index 1.4856 (cubic, at 600 nm, 300 K)."], "structure": {"cell": {"a": 11.54}, "sites": [["K", "8c", 0.25, 0.25, 0.25], ["Y", "24e", 0.2599, 0, 0], ["F", "32f", 0.3879, 0.3879, 0.3879], ["F", "48h", 0, 0.1659, 0.1659]], "relaxed_in": "r²SCAN", "starting_structure": "a measured one from the Crystallography Open Database"}, "ground_state": {"method": "r²SCAN", "program": "dft", "energy_above_hull_meV_per_atom": 0, "magnetic_order": "none"}, "notes_on_the_results": {"notes": ["Of the 7.07 that the ions add to the mean permittivity, 2.27 comes from the vibration at 90 cm⁻¹ (kinetic energy 86% K and 11% F), 1.73 from that at 172 cm⁻¹ (62% F and 36% Y) and 1.19 from that at 236 cm⁻¹ (77% F and 21% Y). The polar vibrations' mean frequency, weighted by what each adds and taken over inverse squares, is 137 cm⁻¹.", "The lowest optical vibration's kinetic energy is 53% Y and 47% F, and the highest one's 99% F.", "The structure's symmetry forbids piezoelectricity."]}, "run_times": {"this_property": ["r²SCAN DFPT Γ-point phonons, permittivity and Born charges with their ground state (28 atoms, 3×3×3 k-mesh, further k-points of its own for the field's response): 38 s on 16 vCPUs (AMD EPYC)."]}}